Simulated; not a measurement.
{"formula": "BaLa2PtO5", "space_group": "P4/mbm", "property": "point defect", "of": {"defect": "Y on Ba's site"}, "method": {"name": "HSE06 supercell at one k-point, with the atoms held where r²SCAN left them after a search in PBEsol, and corrected for its size", "program": "VASP 6.6.1, with our DFT code for the band gap and the permittivities, and pydefect 0.10.1 for the correction", "known_error": "Twenty donors' levels were 0.13 eV from measured ones on average, but the eight deeper than 0.1 eV were 0.3 off and the worst 1.2."}, "notes": ["Charges from +1 to −1 were calculated, in a supercell of 72 atoms whose images lie 11.4 Å apart. There, at one mean-value k-point, away from Γ, VASP relaxed 13 defect structures with PBEsol, and then, with r²SCAN, the best at each charge that the defect held. A relaxation stops, often at its first step in the second functional, once it is predicted to gain under 4 meV more in the first or 8 meV in the second, and that gain is counted. One that runs out of steps may have up to 50 meV left. The size correction (after Kumagai and Oba) uses a static permittivity of 27 to 31 by axis.", "This Y has its usual valence at a charge of +1, so at −1 the last electrons may be trapped on the host's atoms beside it. Only the nearest neighbours are listed, so longer bonds may be left out.", "In such a compound of Pt, HSE06's gap may be too wide as well as too narrow, and the levels' depths err with it.", "The remaining notes are on the crystal's structure and ground state.", "In our tests on compounds of Rh, Ir, Pd, Pt or Au with oxygen or a halogen, the gap in r²SCAN was typically 30 to 50% narrower than HSE06's, which may itself be too wide.", "With spin–orbit coupling a gap in r²SCAN is usually too narrow, so it needn't be nearer the real one than the gap without."], "caution": "Some of these results are doubtful; see the notes after them.", "structure": {"cell": {"a": 6.908, "c": 5.945}, "sites": [["Ba", "2a", 0, 0, 0], ["La", "4h", 0.1753, 0.6753, 0.5], ["Pt", "2d", 0, 0.5, 0], ["O", "2b", 0, 0, 0.5], ["O", "8k", 0.3586, 0.8586, 0.2464]], "relaxed_in": "r²SCAN", "starting_structure": "a measured one from the Crystallography Open Database"}, "values": {"host_band_gap_eV": 3.67, "stable_charges": null, "transition_levels": [{"charges": "+1/-1", "above_valence_band_eV": null, "below_conduction_band_eV": null}]}, "ground_state": {"method": "r²SCAN", "program": "our DFT code", "energy_above_hull_meV_per_atom": 0, "magnetic_order": "none"}, "notes_on_the_results": {"notes": ["VASP then ran HSE06 on three of the defect's structures and on the perfect cell, with the atoms held. Those are the states that were stable in r²SCAN or might become so, and the hybrid hasn't tested any other charge. The valence-band top is the perfect cell's highest level, moved by r²SCAN's step from its k-point to the true top, and the gap of 3.7 eV is HSE06's by our DFT code. These values leave out spin–orbit coupling, which narrows the ground state's gap by 0.14 eV.", "As the Fermi level rises through the gap, the defect's charge seems to go from +1 to −1. (+1/−1) isn't settled: at a charge of 0, the study in r²SCAN, with self-interaction taken out, traps its electron, and the hybrid binds it less than that study does, and by under 0.6 eV if at all, on a structure from that study. Whatever that state's energy, the charges +1 and −1 cross 3.03 eV above the valence-band top and 0.64 eV below the conduction-band bottom, so the donor level is at least that deep. The charge of −1 may not be stable at all, since the state at a charge of 0 may lie lower.", "Counting from the valence-band top, the study from r²SCAN's energies, in the same gap, has (+1/0) at 2.75 eV; (0/−1) unsettled at 3.18 eV. That study's energy at a charge of 0 isn't plain r²SCAN's, whose self-interaction tends to spread a carrier. The trapped electron's energy is taken from its orbital, as calculated in the same structure without that carrier.", "At a charge of +1, it has 5 O at 2.19 to 2.37 Å and 4 Pt at 3.44 to 3.47 Å, where Ba had 10 O at 2.97 to 3.04 Å and 4 Pt at 3.45 Å (of which 5 O are now 3.54 to 3.86 Å away), and lies 0.8 Å off the site. At a charge of −1, it has 5 O at 2.17 to 2.78 Å and 2 Pt at 2.81 to 2.94 Å, where Ba had 10 O at 2.97 to 3.04 Å and 4 Pt at 3.45 Å (of which 2 Pt are now 4.06 to 4.25 Å away and 5 O are now 3.63 to 3.96 Å away), and lies 1.0 Å off the site, and one O atom has moved 0.8 Å off its site.", "With self-interaction taken out, the study in r²SCAN traps an electron 0.92 eV from the conduction-band bottom, at a charge of 0. Methods can differ by half an eV or more on such a carrier, even on one structure.", "Much of the conduction-band bottom lies on La, whose 4f levels r²SCAN misplaces, so the defect's levels are less sure than usual.", "These further numbers aren't settled. A state at a charge of 0 isn't counted, since a carrier is bound less than in r²SCAN with its self-interaction taken out. If it is counted, then by HSE06's own states, at +1, 0 and −1, the metastable (+1/0) lies 0.33 eV below the conduction-band bottom."]}, "run_times": {"this_property": ["Our DFT code, r²SCAN single point (18 atoms, 36 k-points): 10 s on 4 vCPUs (AMD EPYC).", "Our DFT code, HSE06 single point with band energies (18 atoms, 36 k-points, bands at 4 k-points): 2.1 min on 16 vCPUs (AMD EPYC).", "Our DFT code, r²SCAN single point with band energies (18 atoms, 5×5×5 k-mesh, bands at 4 k-points): 15 s on 4 vCPUs (AMD EPYC).", "Our DFT code, r²SCAN DFPT Γ-point phonons, permittivity and Born charges with their ground state (18 atoms, 36 k-points, further k-points of its own for the field's response): 43 s on 16 vCPUs (AMD EPYC).", "pydefect, finite-size charge corrections, 20 runs: 2 to 4 s each on 4 vCPUs (AMD EPYC), summing to 48 s.", "Its runs, timed or not, include those on the perfect crystal, and the semilocal search for the defect's structures."]}}